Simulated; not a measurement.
{"formula": "CuScOTe", "space_group": "P4/nmm", "property": "electric field gradients and quadrupole couplings", "method": {"name": "r²SCAN", "program": "dft", "known_error": "In our tests on 74 crystals, 83 quadrupole couplings of various elements lay typically 10% from the measured ones, and within 25% four times in five, though small ones can be far off."}, "notes": ["The gradients are for atoms at rest. Vzz is the tensor's principal value of largest size. A coupling is the size of eQVzz/h, for the isotope's tabulated quadrupole moment Q (Stone, IAEA, INDC(NDS)-0833, 2021).", "Spin–orbit coupling is left out, which can move the gradients at and beside Te. In our tests it moved some heavy elements' by next to nothing, and Bi's in Bi₂Se₃ by over half.", "The remaining notes are on the crystal's structure and ground state.", "r²SCAN puts Cu's and Ag's filled d levels too high, so such a compound's gap is typically 0.6 to 1.1 eV too narrow, and can close."], "values": {"sites": {"Cu": {"Vzz_1e21_V_per_m2": -0.37, "asymmetry": 0.0, "Vzz_axis": "along c", "isotope": "63Cu", "quadrupole_coupling_size_MHz": 1.98, "highest_NQR_line_MHz": 0.988}, "Sc": {"Vzz_1e21_V_per_m2": 4.97, "asymmetry": 0.0, "isotope": "45Sc", "quadrupole_coupling_size_MHz": 26.4, "highest_NQR_line_MHz": 5.67}, "O": {"Vzz_1e21_V_per_m2": 0.006, "asymmetry": 0.0, "isotope": "17O", "quadrupole_coupling_size_MHz": 0.0036, "highest_NQR_line_MHz": 0.0011}, "Te": {"Vzz_1e21_V_per_m2": 18.8, "asymmetry": 0.0}}}, "structure": {"origin_choice": 2, "cell": {"a": 3.794, "c": 9.343}, "sites": [["Cu", "2a", 0.75, 0.25, 0], ["Sc", "2c", 0.25, 0.25, 0.3984], ["O", "2b", 0.75, 0.25, 0.5], ["Te", "2c", 0.25, 0.25, 0.802]], "relaxed_in": "r²SCAN", "starting_structure": "a calculated one from the Open Quantum Materials Database"}, "ground_state": {"method": "r²SCAN", "program": "dft", "energy_above_hull_meV_per_atom": 100, "magnetic_order": "none"}, "notes_on_the_results": {"notes": ["By Löwdin's projections, Cu's d orbitals hold 9.85 electrons, and dxy + dx²−y² − (dxz + dyz)/2 − dz² is 0.00, with z along the axis of Vzz. These counts move charge from anions to cations, so they compare only between sites with like neighbours, and to about 0.03 electron. A positive imbalance makes Vzz more positive, but uneven p orbitals, which aren't counted, often outweigh it."]}, "run_times": {"this_property": ["r²SCAN single point with electric field gradients (8 atoms, 294 k-points): 7 s on 4 vCPUs (AMD EPYC).", "r²SCAN single point (8 atoms, 294 k-points): 12 s on 4 vCPUs (AMD EPYC).", "Together these used 76 vCPU-seconds."]}}